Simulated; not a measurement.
{"material": "amorphous SiO₂/largely crystalline HfO₂ with an oxide layer of 50% Lu and 50% Mg", "family": "dipole layers between amorphous silica and largely crystalline hafnia", "design": {"dopant": "Mg", "codopant": "Lu", "share": 50}, "added_cations_1e14_per_cm2": {"Lu": 3.63, "Mg": 3.63}, "method": "Learned potentials made this structure. NEP89 quenched the two films, and PET-MAD relaxed them, and then, with every mass set to 25 u, melted the middle of the stack at 5000 K, held it at 3200 K for 4.5 ps, cooled it to 1400 K in 9 ps and then to 100 K, and relaxed it. r²SCAN at 500 eV (PAW, Γ point, dipole correction) then relaxed it for up to 12 steps, towards 0.12 eV/Å. Atoms tagged 0 stayed where the potentials put them, and those tagged 2 moved as one body. The undoped stacks' and crystalline oxides' values were calculated beforehand in the DFT code, with the same PAW files. A threshold shift is the vacuum step of a blank, which is the same stack with a layer of HfO₂, less this stack's.", "check_against_measurements": "This method missed its check: for six elements, differences between mean shifts were 0.32 V off, where 0.25 was allowed and predicting no change gives 0.44. That supports a large change's direction, and not its size. The other quantities are unchecked. No measured shift was compared for Lu.", "limits": "There is no silicon channel, gate metal or fixed charge, and the layer was put at the interface by hand. The potentials have no explicit long-range electrostatics. PET-MAD's energies favour large dipoles more than r²SCAN's do, so it probably exaggerates differences between layers. The slab's free faces can set its gap. The melt's height is fixed by an assumed volume for each oxide, which the added thickness mostly repeats.", "note": "This is one small glass. Its step scatters from glass to glass by 0.6 to 1.2 V, depending on the layer, so only the mean of many is a prediction. A state's shares are as the DFT code divides it among the atoms, and another division would give other shares.", "zero_of_the_shifts": "The blank only adds HfO₂ to HfO₂, which should shift nothing, yet its vacuum step lies 0.26 ± 0.05 V from that of the stack with no layer, for an unknown cause. So the zero of these shifts is unsure by about that much, and those from the blank were mostly more negative than the measured ones.", "threshold_shift_of_all_cells_V": {"mean": -0.289, "standard_error": 0.077, "cells": 128, "mean_from_the_stack_with_no_layer": -0.025}, "r2SCAN": {"vacuum_step_hafnia_less_silica_eV": -1.288, "slab_gap_eV": 4.38, "highest_filled_state_shares": {"O": 0.95, "Si": 0.04, "Hf": 0.0, "Lu": 0.0, "Mg": 0.01}, "lowest_empty_state_shares": {"O": 0.41, "Si": 0.0, "Hf": 0.57, "Lu": 0.01, "Mg": 0.0}, "threshold_shift_V": 0.404, "largest_force_left_eV_per_angstrom": 0.135, "dopants": {"Lu": {"effective_coordination_number": 4.43, "oxygen_bond_angstrom": 2.149, "share_of_its_oxygens_on_Si": 0.62, "share_of_its_oxygens_on_Hf": 0.5}, "Mg": {"effective_coordination_number": 3.91, "oxygen_bond_angstrom": 1.977, "share_of_its_oxygens_on_Si": 0.44, "share_of_its_oxygens_on_Hf": 0.56}}, "Si_O_Si_bridges": 41, "oxygens_on_one_Si": 14, "O_O_bonds": 0}, "structure_from_the_learned_potentials": {"cell_angstrom": [10.5, 10.5, 29.0], "elements": "O Si O O O O Si O O O Si O O Si O O Si Si Si O O Si O O O Si Si O Si O O O Si O O Si Si O O Si O Si O Si O O O O Si Si O O Si O O Si O O Si O O O O O O O Si O O O Si O O O Hf O O O O O Hf O O Hf O O Hf O O O Hf O O O Hf O O O Hf O Hf O O O O O O O O O O O Hf O O Hf Hf Hf O O Hf O O Hf Hf Hf Hf Hf Hf Hf O O O Hf Hf Hf O O O O O O Hf O Lu O O O O O O O Mg Mg O O Lu Lu Mg O Mg Lu", "tags": "010010001011001101110100101100110100100110001000000100100001011101101111112212221112112212212112212111222112122222112122222121222111111121111212111111111111111111", "positions_angstrom": [[7.891, 5.193, 6.622], [7.814, 2.458, 11.61], [6.822, 0.282, 8.352], [1.609, 0.13, 8.302], [1.464, 1.987, 13.315], [0.536, 1.276, 6.181], [8.693, 3.921, 7.286], [8.406, 7.182, 8.323], [2.772, 7.948, 10.008], [0.491, 7.145, 8.216], [8.668, 4.974, 10.298], [7.801, 1.711, 10.168], [2.058, 3.404, 5.672], [9.74, 7.282, 9.262], [9.888, 6.042, 10.317], [6.799, 8.646, 10.242], [4.563, 2.6, 8.561], [2.448, 8.054, 11.572], [2.417, 3.252, 13.637], [8.373, 1.513, 12.804], [5.439, 8.671, 8.055], [10.04, 8.669, 11.821], [3.94, 5.146, 5.533], [1.858, 6.798, 5.943], [6.389, 5.678, 15.872], [4.308, 0.776, 6.232], [4.929, 6.327, 16.119], [0.905, 7.815, 11.962], [6.03, 9.64, 9.206], [7.02, 7.79, 6.149], [4.359, 1.127, 12.163], [2.287, 1.04, 10.453], [7.302, 1.797, 8.618], [9.662, 8.586, 10.231], [4.41, 7.724, 5.788], [0.564, 7.515, 6.619], [6.365, 7.151, 10.849], [9.622, 7.086, 5.991], [4.414, 2.258, 5.483], [4.723, 2.628, 11.672], [10.341, 10.186, 12.298], [1.221, 1.483, 9.105], [6.127, 2.892, 8.658], [3.434, 6.524, 6.269], [8.248, 1.02, 17.874], [3.928, 3.719, 7.606], [5.436, 10.142, 5.875], [4.317, 1.161, 7.824], [8.194, 6.815, 6.743], [3.628, 3.622, 6.017], [8.135, 2.38, 7.334], [3.269, 7.177, 12.646], [0.884, 2.815, 6.601], [3.536, 6.479, 7.879], [10.44, 1.722, 9.964], [1.424, 10.497, 6.68], [8.848, 4.271, 8.847], [2.868, 0.084, 5.944], [5.616, 8.594, 6.438], [6.27, 2.957, 11.907], [0.703, 9.109, 6.362], [7.368, 5.902, 10.527], [1.724, 4.702, 13.392], [4.738, 10.236, 10.045], [10.112, 3.799, 6.513], [4.184, 2.734, 10.139], [3.521, 6.542, 9.483], [1.507, 2.741, 8.118], [5.024, 6.699, 10.085], [6.237, 7.288, 12.441], [3.582, 0.228, 11.05], [2.802, 5.345, 10.213], [8.31, 3.722, 17.721], [4.95, 7.663, 15.176], [10.104, 0.698, 21.987], [8.357, 10.081, 21.7], [8.354, 6.223, 17.86], [6.605, 9.759, 23.512], [8.355, 7.358, 21.508], [8.352, 2.108, 21.501], [10.023, 4.922, 17.84], [3.089, 3.448, 19.647], [1.414, 6.149, 17.772], [4.854, 8.612, 23.089], [6.538, 8.733, 19.787], [6.586, 0.95, 19.891], [1.353, 8.614, 23.093], [1.353, 4.835, 21.703], [1.64, 7.765, 14.993], [4.853, 10.082, 21.698], [8.353, 3.359, 23.087], [6.57, 6.171, 19.769], [8.354, 4.833, 21.701], [1.501, 3.59, 17.654], [8.22, 7.475, 19.4], [3.105, 2.066, 23.456], [3.108, 7.318, 23.465], [7.411, 9.493, 14.785], [6.604, 5.947, 21.992], [0.702, 8.838, 18.06], [6.704, 10.208, 18.326], [4.887, 3.876, 17.873], [4.851, 4.834, 21.702], [6.6, 7.319, 23.46], [6.603, 2.067, 23.455], [3.142, 6.184, 19.763], [3.76, 3.557, 12.619], [4.85, 7.359, 21.505], [1.382, 0.938, 17.814], [4.851, 2.108, 21.501], [10.1, 2.065, 23.46], [1.353, 10.083, 21.7], [3.103, 0.698, 21.986], [1.35, 7.361, 21.51], [3.115, 0.929, 19.801], [8.404, 2.366, 19.338], [8.355, 8.611, 23.091], [3.086, 4.819, 18.128], [3.102, 9.76, 23.513], [1.35, 2.11, 21.503], [4.852, 3.359, 23.087], [10.105, 9.758, 23.516], [10.101, 7.316, 23.469], [1.408, 7.462, 19.303], [10.103, 5.949, 21.995], [1.334, 2.302, 19.353], [1.352, 3.361, 23.089], [6.605, 0.696, 21.985], [3.102, 5.949, 21.994], [8.908, 10.339, 13.889], [8.426, 9.032, 18.207], [10.1, 6.51, 19.785], [3.063, 8.735, 19.377], [6.707, 4.892, 18.048], [4.843, 7.696, 19.387], [4.89, 2.417, 19.393], [6.603, 4.507, 23.514], [4.994, 9.095, 17.816], [10.115, 0.969, 19.868], [8.698, 3.828, 11.452], [4.949, 6.466, 17.776], [10.103, 4.506, 23.517], [3.3, 10.313, 18.048], [3.102, 4.507, 23.516], [1.451, 1.531, 15.757], [2.687, 10.178, 15.945], [10.214, 4.932, 15.933], [10.295, 0.056, 15.329], [4.91, 1.063, 17.887], [2.774, 3.044, 15.176], [8.937, 8.335, 12.992], [2.94, 9.574, 12.06], [0.576, 1.353, 11.726], [2.985, 5.34, 12.059], [3.521, 5.527, 16.036], [10.152, 3.516, 19.445], [7.064, 7.517, 14.278], [1.503, 5.69, 15.278], [9.911, 10.363, 18.238], [6.659, 3.475, 19.601], [0.894, 9.073, 16.141], [3.333, 8.705, 14.328]]}, "structure_after_r2SCAN": {"cell_angstrom": [10.5, 10.5, 29.0], "elements": "O Si O O O O Si O O O Si O O Si O O Si Si Si O O Si O O O Si Si O Si O O O Si O O Si Si O O Si O Si O Si O O O O Si Si O O Si O O Si O O Si O O O O O O O Si O O O Si O O O Hf O O O O O Hf O O Hf O O Hf O O O Hf O O O Hf O O O Hf O Hf O O O O O O O O O O O Hf O O Hf Hf Hf O O Hf O O Hf Hf Hf Hf Hf Hf Hf O O O Hf Hf Hf O O O O O O Hf O Lu O O O O O O O Mg Mg O O Lu Lu Mg O Mg Lu", "tags": "010010001011001101110100101100110100100110001000000100100001011101101111112212221112112212212112212111222112122222112122222121222111111121111212111111111111111111", "positions_angstrom": [[7.891, 5.193, 6.622], [7.802, 2.527, 11.584], [6.822, 0.282, 8.352], [1.609, 0.13, 8.302], [1.399, 2.284, 13.099], [0.536, 1.276, 6.181], [8.693, 3.921, 7.286], [8.406, 7.182, 8.323], [2.762, 8.029, 9.914], [0.491, 7.145, 8.216], [8.636, 5.006, 10.263], [7.77, 1.731, 10.177], [2.058, 3.404, 5.672], [9.74, 7.282, 9.262], [9.846, 6.071, 10.34], [6.766, 8.634, 10.246], [4.563, 2.6, 8.561], [2.419, 8.14, 11.478], [2.391, 3.513, 13.511], [8.503, 1.634, 12.733], [5.439, 8.671, 8.055], [10.055, 8.75, 11.755], [3.94, 5.146, 5.533], [1.858, 6.798, 5.943], [6.22, 6.089, 15.608], [4.308, 0.776, 6.232], [4.786, 6.84, 15.758], [0.887, 7.844, 11.857], [6.03, 9.64, 9.206], [7.02, 7.79, 6.149], [4.282, 1.187, 12.164], [2.288, 1.19, 10.389], [7.302, 1.797, 8.618], [9.638, 8.626, 10.18], [4.41, 7.724, 5.788], [0.564, 7.515, 6.619], [6.343, 7.124, 10.817], [9.622, 7.086, 5.991], [4.414, 2.258, 5.483], [4.714, 2.68, 11.681], [10.378, 10.266, 12.221], [1.221, 1.483, 9.105], [6.127, 2.892, 8.658], [3.434, 6.524, 6.269], [8.093, 1.843, 17.434], [3.928, 3.719, 7.606], [5.436, 10.142, 5.875], [4.317, 1.161, 7.824], [8.194, 6.815, 6.743], [3.628, 3.622, 6.017], [8.135, 2.38, 7.334], [3.316, 7.383, 12.57], [0.884, 2.815, 6.601], [3.536, 6.479, 7.879], [10.362, 1.679, 9.849], [1.424, 10.497, 6.68], [8.848, 4.271, 8.847], [2.868, 0.084, 5.944], [5.616, 8.594, 6.438], [6.265, 2.955, 11.951], [0.703, 9.109, 6.362], [7.289, 5.866, 10.391], [1.76, 4.966, 13.224], [4.761, 10.3, 10.048], [10.112, 3.799, 6.513], [4.208, 2.769, 10.142], [3.459, 6.58, 9.467], [1.507, 2.741, 8.118], [4.946, 6.692, 10.143], [6.319, 7.191, 12.408], [3.55, 0.342, 10.961], [2.709, 5.431, 10.235], [8.241, 4.564, 17.372], [4.966, 8.139, 14.832], [9.982, 1.511, 21.598], [8.234, 10.895, 21.311], [8.1, 7.08, 17.469], [6.482, 10.573, 23.123], [8.233, 8.171, 21.119], [8.229, 2.922, 21.111], [9.861, 5.82, 17.519], [2.911, 4.249, 19.224], [1.432, 7.27, 17.264], [4.731, 9.426, 22.7], [6.431, 9.53, 19.4], [6.487, 1.737, 19.5], [1.23, 9.427, 22.704], [1.23, 5.649, 21.313], [1.601, 8.326, 14.562], [4.731, 10.896, 21.308], [8.23, 4.172, 22.697], [6.418, 6.977, 19.408], [8.232, 5.646, 21.311], [1.207, 4.708, 17.34], [8.089, 8.305, 19.015], [2.982, 2.88, 23.067], [2.986, 8.131, 23.076], [7.351, 9.686, 14.601], [6.481, 6.76, 21.602], [0.686, 9.801, 17.92], [6.583, 11.0, 17.94], [4.732, 4.655, 17.557], [4.729, 5.648, 21.312], [6.478, 8.132, 23.071], [6.48, 2.88, 23.065], [3.016, 6.981, 19.408], [3.802, 3.693, 12.572], [4.727, 8.173, 21.116], [1.338, 1.878, 17.382], [4.729, 2.922, 21.111], [9.978, 2.879, 23.07], [1.23, 10.897, 21.31], [2.981, 1.511, 21.596], [1.228, 8.175, 21.121], [2.983, 1.746, 19.446], [8.29, 3.146, 18.949], [8.232, 9.425, 22.702], [2.948, 5.676, 17.769], [2.98, 10.573, 23.124], [1.228, 2.924, 21.114], [4.73, 4.172, 22.697], [9.983, 10.572, 23.127], [9.978, 8.13, 23.079], [1.34, 8.311, 18.995], [9.98, 6.762, 21.605], [1.159, 3.176, 18.958], [1.229, 4.175, 22.699], [6.483, 1.509, 21.596], [2.98, 6.763, 21.604], [8.905, 10.432, 13.795], [8.345, 9.851, 17.85], [9.992, 7.28, 19.312], [3.016, 9.532, 19.117], [6.567, 5.64, 17.74], [4.76, 8.462, 18.993], [4.727, 3.192, 19.003], [6.48, 5.321, 23.125], [4.879, 9.851, 17.459], [9.988, 1.786, 19.434], [8.681, 3.888, 11.437], [4.745, 7.177, 17.379], [9.98, 5.32, 23.127], [3.17, 11.061, 17.766], [2.979, 5.321, 23.127], [1.348, 1.659, 15.301], [2.618, 10.54, 15.742], [9.92, 6.161, 15.593], [10.161, 0.222, 15.31], [4.776, 1.816, 17.532], [2.724, 3.232, 15.032], [8.967, 8.422, 12.937], [2.824, 9.705, 11.898], [0.329, 1.553, 11.672], [3.247, 5.537, 12.024], [3.38, 6.062, 15.626], [9.986, 4.35, 19.143], [7.191, 7.631, 14.2], [1.342, 6.292, 14.859], [9.788, 11.188, 17.73], [6.536, 4.237, 19.233], [0.878, 9.216, 16.075], [3.356, 9.22, 14.073]]}, "run_times": ["melt and quench of 2 cells with the learned potential PET-MAD, 64 runs (162 atoms): 2,270 to 4,951 s each on 4 vCPUs (AMD EPYC, Intel Xeon).", "r²SCAN relaxation, 128 runs (162 atoms): 87 to 965 s each on 16 vCPUs (AMD EPYC, Intel Xeon).", "HSE06 single point, 4 runs (162 atoms): 624 to 1,263 s each on 16 vCPUs (AMD EPYC, Intel Xeon)."]}